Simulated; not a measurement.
{"material": "amorphous SiO₂/largely crystalline HfO₂ with an oxide layer of 75% Ta and 25% Sc", "family": "dipole layers between amorphous silica and largely crystalline hafnia", "design": {"dopant": "Sc", "codopant": "Ta", "share": 75}, "added_cations_1e14_per_cm2": {"Sc": 1.81, "Ta": 5.44}, "method": "Learned potentials made this structure. NEP89 quenched the two films, and PET-MAD relaxed them, and then, with every mass set to 25 u, melted the middle of the stack at 5000 K, held it at 3200 K for 4.5 ps, cooled it to 1400 K in 9 ps and then to 100 K, and relaxed it. r²SCAN at 500 eV (PAW, Γ point, dipole correction) then relaxed it for up to 12 steps, towards 0.12 eV/Å. Atoms tagged 0 stayed where the potentials put them, and those tagged 2 moved as one body. The undoped stacks' and crystalline oxides' values were calculated beforehand in the DFT code, with the same PAW files. A threshold shift is the vacuum step of a blank, which is the same stack with a layer of HfO₂, less this stack's.", "check_against_measurements": "This method missed its check: for six elements, differences between mean shifts were 0.32 V off, where 0.25 was allowed and predicting no change gives 0.44. That supports a large change's direction, and not its size. The other quantities are unchecked. Measured with Sc alone, in other stacks: −0.05 V for a whole film of its oxide, with fixed charge taken out (Adachi et al., ECS Transactions 11(4), 157, 2007).", "limits": "There is no silicon channel, gate metal or fixed charge, and the layer was put at the interface by hand. The potentials have no explicit long-range electrostatics. PET-MAD's energies favour large dipoles more than r²SCAN's do, so it probably exaggerates differences between layers. The slab's free faces can set its gap. The melt's height is fixed by an assumed volume for each oxide, which the added thickness mostly repeats.", "note": "This is one small glass. Its step scatters from glass to glass by 0.6 to 1.2 V, depending on the layer, so only the mean of many is a prediction. A state's shares are as the DFT code divides it among the atoms, and another division would give other shares.", "zero_of_the_shifts": "The blank only adds HfO₂ to HfO₂, which should shift nothing, yet its vacuum step lies 0.26 ± 0.05 V from that of the stack with no layer, for an unknown cause. So the zero of these shifts is unsure by about that much, and those from the blank were mostly more negative than the measured ones. This layer's mean shift is negative from the blank and positive from the stack with no layer, so the calculation doesn't show which way it moves a threshold.", "threshold_shift_of_all_cells_V": {"mean": -0.075, "standard_error": 0.071, "cells": 124, "mean_from_the_stack_with_no_layer": 0.193}, "r2SCAN": {"vacuum_step_hafnia_less_silica_eV": -1.19, "slab_gap_eV": 4.365, "highest_filled_state_shares": {"Si": 0.0, "O": 0.96, "Hf": 0.04, "Ta": 0.0, "Sc": 0.0}, "lowest_empty_state_shares": {"Si": 0.03, "O": 0.35, "Hf": 0.02, "Ta": 0.6, "Sc": 0.0}, "threshold_shift_V": -0.902, "largest_force_left_eV_per_angstrom": 0.731, "dopants": {"Sc": {"effective_coordination_number": 4.76, "oxygen_bond_angstrom": 2.063, "share_of_its_oxygens_on_Si": 0.27, "share_of_its_oxygens_on_Hf": 0.55}, "Ta": {"effective_coordination_number": 4.86, "oxygen_bond_angstrom": 1.935, "share_of_its_oxygens_on_Si": 0.31, "share_of_its_oxygens_on_Hf": 0.5}}, "Si_O_Si_bridges": 43, "oxygens_on_one_Si": 10, "O_O_bonds": 0}, "structure_from_the_learned_potentials": {"cell_angstrom": [10.5, 10.5, 30.0], "elements": "Si O Si Si Si O O O O Si O O Si O O O O O Si O O Si O O Si Si O Si O Si O O O O Si O O Si O Si O O O Si Si O Si Si Si O Si O O O Si O O O O O O O O Si O O O O O Si O O O Hf Hf Hf Hf Hf Hf O Hf O Hf O O O O O Hf Hf O O O O Hf O O O Hf O O O O O Hf O O O O Hf Hf Hf Hf O O O O O O O O Hf O Hf O O O Hf O O O O Hf O O O O Hf O Hf O O Hf O O O Ta O O O Sc O O O Ta Ta Ta O Ta Sc O O O O O O Ta O O O", "tags": "11110110001110111110001100100110001001000111100100111100011001000011011112122121111121212221122221111212121121221211221111211221112211222222122211111111111111111111111111", "positions_angstrom": [[8.208, 9.03, 12.361], [9.156, 10.353, 12.656], [5.904, 6.342, 11.212], [2.278, 7.27, 9.777], [8.864, 7.868, 6.635], [10.095, 2.242, 12.268], [1.53, 6.028, 10.511], [5.533, 2.681, 6.972], [7.373, 4.471, 6.332], [2.384, 2.802, 9.188], [5.347, 0.845, 17.149], [9.142, 3.685, 10.538], [5.227, 3.91, 14.556], [10.433, 10.126, 8.863], [4.704, 9.881, 10.62], [8.756, 1.168, 10.108], [8.615, 8.458, 10.854], [3.213, 1.604, 9.91], [7.964, 7.48, 9.703], [9.747, 3.645, 5.684], [7.304, 3.575, 8.777], [9.928, 2.061, 6.064], [3.786, 9.174, 12.967], [1.254, 9.342, 13.185], [4.35, 5.27, 9.092], [6.373, 3.944, 7.483], [2.336, 8.454, 10.896], [0.784, 9.171, 7.851], [3.167, 4.187, 8.973], [1.109, 5.803, 12.089], [1.518, 4.231, 12.453], [6.188, 0.344, 5.954], [8.029, 0.079, 7.799], [1.421, 7.861, 8.537], [1.119, 2.827, 11.802], [2.064, 2.247, 7.725], [4.922, 0.519, 8.306], [5.908, 2.218, 12.271], [10.311, 8.581, 6.714], [8.949, 4.845, 6.465], [3.718, 6.763, 9.172], [10.054, 6.012, 12.296], [7.653, 6.824, 15.869], [8.556, 4.515, 9.318], [4.618, 0.809, 9.886], [1.906, 10.106, 7.168], [2.13, 1.106, 6.591], [8.776, 2.305, 11.252], [5.07, 1.144, 6.806], [5.334, 5.141, 7.824], [5.042, 8.964, 11.921], [6.589, 9.268, 12.322], [5.559, 1.848, 10.732], [8.415, 5.962, 9.956], [7.746, 10.481, 6.193], [3.649, 1.097, 6.008], [9.071, 6.394, 5.96], [5.201, 5.07, 10.465], [5.225, 3.545, 12.963], [9.815, 1.931, 7.693], [0.899, 1.515, 5.593], [4.794, 7.346, 11.834], [9.45, 4.824, 8.022], [9.256, 0.728, 8.632], [8.181, 7.773, 8.12], [7.981, 8.925, 5.754], [2.05, 6.856, 12.951], [6.976, 5.91, 12.303], [8.751, 1.072, 5.476], [2.422, 8.387, 12.53], [6.394, 7.381, 10.013], [1.133, 2.954, 10.192], [7.166, 6.387, 18.721], [7.02, 9.173, 24.095], [3.627, 10.082, 17.289], [8.77, 6.589, 22.996], [5.268, 1.338, 22.993], [3.389, 4.945, 20.363], [5.268, 6.587, 22.997], [6.575, 4.723, 15.021], [6.988, 5.091, 20.361], [8.539, 9.147, 20.332], [8.576, 2.625, 18.294], [0.79, 1.235, 14.921], [1.767, 10.468, 24.464], [5.322, 3.832, 20.252], [0.023, 5.181, 22.516], [1.764, 3.802, 20.27], [0.02, 9.176, 24.096], [1.768, 6.588, 23.0], [0.016, 10.43, 22.511], [1.745, 0.612, 20.867], [5.228, 1.162, 20.825], [3.517, 10.425, 22.509], [0.02, 3.924, 24.097], [7.02, 2.45, 22.705], [1.767, 2.774, 24.521], [1.801, 6.278, 20.952], [8.979, 7.613, 19.068], [3.192, 6.195, 18.717], [8.762, 6.382, 20.827], [8.77, 8.025, 24.523], [0.247, 8.699, 19.444], [5.268, 10.466, 24.466], [7.042, 10.458, 20.411], [0.02, 7.706, 22.705], [3.758, 10.495, 15.315], [9.701, 9.73, 15.522], [8.767, 10.467, 24.47], [3.622, 10.316, 20.451], [8.77, 1.338, 22.995], [3.52, 9.174, 24.094], [10.366, 10.494, 20.36], [1.769, 8.028, 24.524], [5.498, 9.2, 20.029], [3.775, 3.688, 18.115], [7.021, 10.424, 22.51], [3.518, 7.7, 22.708], [5.278, 6.335, 20.772], [8.781, 1.122, 20.965], [4.658, 8.475, 17.242], [5.199, 2.294, 18.81], [0.019, 2.458, 22.702], [0.041, 0.573, 16.67], [1.605, 9.653, 17.227], [7.02, 7.7, 22.706], [8.766, 5.216, 24.467], [1.612, 7.764, 18.297], [8.829, 3.931, 19.95], [6.838, 9.809, 15.301], [5.269, 2.774, 24.52], [3.515, 5.173, 22.514], [0.164, 4.938, 20.458], [0.188, 6.125, 18.838], [7.017, 5.174, 22.512], [3.518, 2.451, 22.706], [5.267, 5.215, 24.47], [3.518, 3.922, 24.097], [8.771, 2.775, 24.523], [1.766, 1.34, 22.992], [9.054, 1.876, 16.555], [5.269, 8.025, 24.52], [7.019, 3.922, 24.095], [1.769, 5.217, 24.476], [7.952, 8.939, 17.752], [1.393, 4.213, 16.855], [6.905, 5.318, 16.848], [6.703, 3.655, 17.937], [10.192, 1.129, 18.682], [8.906, 4.64, 17.258], [4.99, 7.529, 18.897], [7.108, 1.406, 18.988], [5.416, 2.548, 15.381], [5.569, 1.01, 13.283], [8.204, 8.661, 15.941], [10.494, 5.585, 16.612], [3.159, 5.025, 16.926], [3.079, 8.767, 19.286], [0.404, 0.472, 13.3], [8.538, 6.07, 13.512], [7.524, 2.428, 12.228], [5.149, 5.82, 17.147], [8.474, 8.081, 13.667], [9.985, 5.493, 14.901], [1.801, 1.458, 12.378], [3.876, 4.603, 15.18], [5.462, 0.658, 15.198], [1.893, 6.603, 16.6], [9.899, 7.461, 17.044], [3.568, 0.981, 18.842]]}, "structure_after_r2SCAN": {"cell_angstrom": [10.5, 10.5, 30.0], "elements": "Si O Si Si Si O O O O Si O O Si O O O O O Si O O Si O O Si Si O Si O Si O O O O Si O O Si O Si O O O Si Si O Si Si Si O Si O O O Si O O O O O O O O Si O O O O O Si O O O Hf Hf Hf Hf Hf Hf O Hf O Hf O O O O O Hf Hf O O O O Hf O O O Hf O O O O O Hf O O O O Hf Hf Hf Hf O O O O O O O O Hf O Hf O O O Hf O O O O Hf O O O O Hf O Hf O O Hf O O O Ta O O O Sc O O O Ta Ta Ta O Ta Sc O O O O O O Ta O O O", "tags": "11110110001110111110001100100110001001000111100100111100011001000011011112122121111121212221122221111212121121221211221111211221112211222222122211111111111111111111111111", "positions_angstrom": [[8.179, 8.955, 12.333], [9.111, 10.27, 12.656], [5.877, 6.278, 11.209], [2.288, 7.264, 9.762], [8.864, 7.868, 6.635], [10.05, 2.201, 12.236], [1.562, 6.023, 10.503], [5.533, 2.681, 6.972], [7.373, 4.471, 6.332], [2.384, 2.802, 9.188], [4.697, 0.494, 16.72], [9.131, 3.682, 10.554], [4.374, 3.349, 14.429], [10.433, 10.126, 8.863], [4.652, 9.812, 10.52], [8.733, 1.173, 10.1], [8.641, 8.407, 10.835], [3.218, 1.605, 9.919], [7.966, 7.452, 9.696], [9.747, 3.645, 5.684], [7.304, 3.575, 8.777], [9.928, 2.061, 6.064], [3.854, 9.238, 12.907], [1.227, 9.3, 13.019], [4.35, 5.27, 9.092], [6.373, 3.944, 7.483], [2.408, 8.44, 10.873], [0.784, 9.171, 7.851], [3.167, 4.187, 8.973], [1.177, 5.833, 12.085], [1.477, 4.244, 12.45], [6.188, 0.344, 5.954], [8.029, 0.079, 7.799], [1.421, 7.861, 8.537], [1.079, 2.831, 11.813], [2.064, 2.247, 7.725], [4.922, 0.519, 8.306], [5.848, 2.095, 12.295], [10.311, 8.581, 6.714], [8.949, 4.845, 6.465], [3.718, 6.763, 9.172], [10.152, 6.156, 12.314], [6.902, 6.253, 15.571], [8.56, 4.503, 9.32], [4.604, 0.779, 9.871], [1.906, 10.106, 7.168], [2.13, 1.106, 6.591], [8.706, 2.306, 11.253], [5.07, 1.144, 6.806], [5.334, 5.141, 7.824], [5.082, 8.942, 11.811], [6.607, 9.293, 12.147], [5.597, 1.722, 10.732], [8.442, 5.948, 9.966], [7.746, 10.481, 6.193], [3.649, 1.097, 6.008], [9.071, 6.394, 5.96], [5.15, 5.029, 10.468], [4.882, 3.302, 12.871], [9.815, 1.931, 7.693], [0.899, 1.515, 5.593], [4.819, 7.328, 11.854], [9.45, 4.824, 8.022], [9.256, 0.728, 8.632], [8.181, 7.773, 8.12], [7.981, 8.925, 5.754], [2.172, 6.853, 12.934], [6.915, 5.709, 12.247], [8.751, 1.072, 5.476], [2.473, 8.389, 12.499], [6.397, 7.317, 10.019], [1.13, 2.937, 10.198], [6.523, 5.842, 18.622], [6.373, 8.637, 23.945], [2.964, 9.618, 17.062], [8.123, 6.053, 22.846], [4.621, 0.801, 22.844], [2.757, 4.466, 20.258], [4.621, 6.05, 22.848], [5.731, 3.693, 15.281], [6.336, 4.505, 20.165], [7.87, 8.636, 20.152], [7.95, 2.118, 18.216], [0.41, 0.774, 14.966], [1.12, 9.932, 24.315], [4.562, 3.296, 20.161], [-0.624, 4.644, 22.367], [1.14, 3.326, 20.08], [-0.628, 8.64, 23.946], [1.121, 6.051, 22.851], [-0.632, 9.894, 22.362], [1.103, 0.118, 20.705], [4.613, 0.658, 20.694], [2.87, 9.889, 22.36], [-0.628, 3.388, 23.948], [6.373, 1.914, 22.556], [1.119, 2.238, 24.372], [1.15, 5.804, 20.795], [8.286, 7.077, 18.935], [2.594, 5.67, 18.592], [8.116, 5.837, 20.678], [8.123, 7.489, 24.373], [-0.434, 8.177, 19.301], [4.621, 9.93, 24.317], [6.385, 9.957, 20.251], [-0.627, 7.17, 22.556], [3.006, 9.849, 15.112], [8.799, 9.359, 15.841], [8.12, 9.93, 24.321], [2.988, 9.819, 20.299], [8.123, 0.802, 22.846], [2.872, 8.637, 23.944], [9.717, 9.947, 20.247], [1.122, 7.491, 24.374], [4.862, 8.689, 19.912], [3.227, 3.161, 17.797], [6.374, 9.887, 22.36], [2.871, 7.164, 22.559], [4.648, 5.799, 20.621], [8.118, 0.606, 20.81], [3.897, 7.988, 17.17], [4.569, 1.838, 18.678], [-0.629, 1.922, 22.553], [-0.56, 0.136, 16.636], [0.985, 9.167, 17.198], [6.373, 7.164, 22.557], [8.119, 4.68, 24.318], [1.028, 7.263, 18.286], [8.264, 3.389, 19.838], [6.022, 9.206, 15.134], [4.622, 2.238, 24.37], [2.868, 4.637, 22.364], [-0.466, 4.439, 20.312], [-0.45, 5.626, 18.689], [6.369, 4.638, 22.362], [2.871, 1.915, 22.557], [4.62, 4.679, 24.32], [2.87, 3.386, 23.948], [8.123, 2.238, 24.374], [1.119, 0.803, 22.842], [8.623, 1.596, 16.485], [4.622, 7.489, 24.371], [6.372, 3.386, 23.946], [1.122, 4.681, 24.327], [6.939, 8.221, 17.677], [0.783, 3.789, 16.778], [6.276, 4.801, 16.696], [6.122, 3.278, 18.129], [9.527, 0.61, 18.601], [8.236, 4.196, 17.116], [4.478, 7.018, 18.758], [6.431, 0.84, 18.741], [3.814, 1.915, 14.777], [5.649, 0.857, 13.298], [7.36, 8.147, 15.886], [9.86, 5.113, 16.525], [2.555, 4.614, 16.791], [2.422, 8.205, 19.335], [0.354, 0.415, 13.213], [8.519, 5.967, 13.328], [7.449, 2.467, 12.221], [4.549, 5.408, 17.042], [8.26, 7.936, 13.6], [9.482, 4.984, 14.764], [1.781, 1.524, 12.477], [3.221, 4.357, 14.993], [4.648, 0.17, 14.858], [1.225, 6.181, 16.525], [9.074, 6.92, 16.91], [3.025, 0.45, 18.647]]}, "run_times": ["melt and quench of 2 cells with the learned potential PET-MAD, 64 runs (170 atoms): 2,195 to 5,505 s each on 4 vCPUs (AMD EPYC, Intel Xeon).", "r²SCAN relaxation, 126 runs (170 atoms): 146 to 971 s each on 16 vCPUs (AMD EPYC, Intel Xeon).", "HSE06 single point, 4 runs (170 atoms): 446 to 531 s each on 16 vCPUs (AMD EPYC)."]}